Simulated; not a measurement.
{"formula": "TiSeS", "space_group": "P2_1/m", "property": "one free layer's structure and bands, and the energy to peel it off the crystal", "method": {"name": "r²SCAN+rVV10", "program": "dft", "known_error": "In our tests its exfoliation energies lay within the wide scatter of measurements for three crystals and 35% under the one measurement for a fourth, and of gapless layers only graphene has been compared, whose work function it put 0.3 eV too low."}, "notes": ["The layer's values leave out spin–orbit coupling.", "The shortest contact between the crystal's layers is Se–Se.", "The layer was relaxed with about 14 Å of vacuum between its images, keeping its symmetry, and wasn't tested for distortions or unstable vibrations. Its cell is converged to about 0.3% by its stress, with any steps made between relaxations in fixed cells.", "The space group and the ground state are the bulk crystal's, as are the sizes of the errors in the later notes, though their warnings about the method hold for the layer too."], "caution": "Some of these results are doubtful; see the notes after them.", "values": {"exfoliation_energy_meV_per_Å2": 20.5, "exfoliation_energy_meV_per_atom": 71, "exfoliation_energy_from_a_better_stacking_meV_per_Å2": 21.2, "layer_band_gap_eV": 0.0, "layer_band_overlap_eV": 0.09, "layer_work_function_eV": 5.65, "layer_magnetic_order": "none", "layer_thickness_between_outermost_nuclei_Å": 3.1, "layer_strain_when_freed_percent": 0.0, "layer_spacing_in_the_crystal_Å": 5.97, "shortest_contact_between_layers_Å": 3.55}, "structure": {"free_layer": {"layer_group_in_its_standard_setting": "p2_1/m11", "cell": {"a": 3.475, "b": 6.021, "gamma": 90.0}, "columns": ["element", "x", "y", "height_Å"], "atoms": [["Ti", 0.25, 0.7563, -0.017], ["Ti", 0.75, 0.2437, 0.017], ["Se", 0.25, 0.4184, -1.55], ["Se", 0.75, 0.5816, 1.55], ["S", 0.75, 0.9146, -1.376], ["S", 0.25, 0.0854, 1.376]], "relaxed_in": "r²SCAN+rVV10"}, "bulk_crystal": {"cell": {"a": 6.021, "b": 3.475, "c": 5.972, "beta": 90.84}, "sites": [["Ti", "2e", 0.243, 0.25, 0.0041], ["Se", "2e", 0.5865, 0.25, 0.2573], ["S", "2e", 0.9126, 0.25, 0.7672]], "relaxed_in": "r²SCAN+rVV10", "starting_structure": "a calculated one from the Open Quantum Materials Database"}}, "ground_state": {"method": "r²SCAN+rVV10", "program": "dft", "energy_above_hull_meV_per_atom": 1, "magnetic_order": "none"}, "notes_on_the_results": {"notes": ["By an estimate from runs of rigid layers, the crystal would gain 0.7 meV/Å² by sliding its layers to another stacking.", "The layer's bands overlap only slightly, and the method makes gaps too narrow, so the real layer may have one."]}, "run_times": {"this_property": ["r²SCAN+rVV10 single point, 11 runs (6 atoms): from 7 s to 34 s (both of those: 1,584 k-points) on 16 vCPUs, summing to 2.8 min.", "r²SCAN+rVV10 single point, 2 runs (6 atoms, 144 k-points, cell with vacuum): 11 to 14 s each on 4 vCPUs (AMD EPYC).", "r²SCAN+rVV10 relaxation in a fixed cell, 3 runs (6 atoms, 144 k-points, cell with vacuum, 4 steps): 7 to 22 s each on 16 vCPUs, summing to 43 s.", "r²SCAN+rVV10 single point with band energies, 2 runs (6 atoms, 144 k-points, cell with vacuum): 7 s (bands at 27 k-points) and 17 s (bands at 182 k-points) on 16 vCPUs (Intel Xeon).", "Together these used 64 vCPU-minutes."]}}